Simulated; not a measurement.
{"series": "Exchange of Cl in ZrCl4 with a co-reactant, in the gas", "what_changes": "the co-reactant", "about": "These values are gathered from the members' own records, and the series may have further members that aren't given here. A pair of members is compared in the methods that have both. The methods disagree on it if two put it in opposite orders, each by more than any stated margin, and it's otherwise too close to tell if one is within that margin. Signs are counted likewise. A percentage is null where the mean size is within the margin. Agreement between methods doesn't show that they're right.", "quantities": [{"quantity": "the reaction's enthalpy at 298 K, in kJ/mol", "methods_and_checks": ["Single points, in Gaussian bases, on PBE0-D3(BJ) structures, with shared vibrational and spin–orbit terms. CCSD(T) is in a triple-zeta basis, with MP2's correction to quadruple zeta. A member may never have been made. The check that follows covers only the members that are marked as within it. On 30 measured exchange enthalpies (nearly all the mean, per ligand, of replacing all of a centre's halides, methyls or hydrides with HF or water), ωB97M-V is off by a mean of 5 kJ/mol (11%), and passes the marks that were set beforehand."], "members": [{"member": "HF, which leaves F on the centre and gives H–Cl", "ωB97M-V": -26.0, "PBE0-D3(BJ)": -18.1, "r²SCAN-D4": -24.7, "ωB97M(2)": -23.4, "CCSD(T)": -18.1}, {"member": "NH3, which leaves NH2 on the centre and gives H–Cl", "ωB97M-V": 75.2, "PBE0-D3(BJ)": 78.9, "r²SCAN-D4": 81.1, "ωB97M(2)": 77.7, "CCSD(T)": 75.8}, {"member": "H2O, which leaves OH on the centre and gives H–Cl", "ωB97M-V": 8.6, "PBE0-D3(BJ)": 16.9, "r²SCAN-D4": 15.5, "ωB97M(2)": 11.0, "CCSD(T)": 12.2}, {"member": "H2S, which leaves SH on the centre and gives H–Cl", "ωB97M-V": 66.7, "PBE0-D3(BJ)": 62.1, "r²SCAN-D4": 64.7, "ωB97M(2)": 65.0, "CCSD(T)": 63.4}], "agreement": {"margin": 4.0, "all methods": {"on_each_member's_sign": {"agree": 4, "disagree": 0}, "on_each_pair's_order": {"agree": 6, "disagree": 0}}, "PBE0-D3(BJ) against ωB97M-V": {"on_each_member's_sign": {"agree": 4, "disagree": 0}, "on_each_pair's_order": {"agree": 6, "disagree": 0}, "mean_difference": 3.82, "mean_absolute_difference_as_percent_of_the_mean_size": 13.9, "mean_absolute_difference_in_changes_between_members_as_percent_of_their_mean_size": 11.9}, "r²SCAN-D4 against ωB97M-V": {"on_each_member's_sign": {"agree": 4, "disagree": 0}, "on_each_pair's_order": {"agree": 6, "disagree": 0}, "mean_difference": 3.02, "mean_absolute_difference_as_percent_of_the_mean_size": 9.1, "mean_absolute_difference_in_changes_between_members_as_percent_of_their_mean_size": 8.7}, "ωB97M(2) against ωB97M-V": {"on_each_member's_sign": {"agree": 4, "disagree": 0}, "on_each_pair's_order": {"agree": 6, "disagree": 0}, "mean_difference": 1.45, "mean_absolute_difference_as_percent_of_the_mean_size": 5.2, "mean_absolute_difference_in_changes_between_members_as_percent_of_their_mean_size": 3.6}, "CCSD(T) against ωB97M-V": {"on_each_member's_sign": {"agree": 4, "disagree": 0}, "on_each_pair's_order": {"agree": 6, "disagree": 0}, "mean_difference": 2.2, "mean_absolute_difference_as_percent_of_the_mean_size": 8.7, "mean_absolute_difference_in_changes_between_members_as_percent_of_their_mean_size": 10.1}}}, {"quantity": "the saddle point's enthalpy over the separate reactants at 298 K, in kJ/mol", "methods_and_checks": ["Single points, in Gaussian bases, on PBE0-D3(BJ) structures, with shared vibrational and spin–orbit terms. CCSD(T) is in a triple-zeta basis, with MP2's correction to quadruple zeta. A member may never have been made. The check that follows covers only the members that are marked as within it. A check on 9 measured activation energies (of β-hydride elimination from alkyls of B, Al and Ga, and of the decay of SiH4, Si2H6 and GeH4) missed its marks, as only 5 gave a saddle in PBE0. With ωB97M-V added for such saddles, 9 of the same cases give one, and ωB97M-V is off by a mean of 10 kJ/mol (6.3%), and most on Si2H6, whose saddle lies under its products. Its changes between like molecules are 83% off, and too few are clear for a verdict. Any complex of the two reactants isn't calculated here. Where a Lewis acid meets a base such as NH3 or H2O, the barrier from their complex can be higher by 100 kJ/mol or more."], "members": [{"member": "HF, which leaves F on the centre and gives H–Cl", "note": "The saddle lies below the separate reactants, which first bind to each other.", "ωB97M-V": -2.3, "PBE0-D3(BJ)": -2.7, "r²SCAN-D4": -14.2, "ωB97M(2)": 1.6, "CCSD(T)": 5.5}, {"member": "NH3, which leaves NH2 on the centre and gives H–Cl", "note": "In enthalpy the saddle lies below the separate products, so parting those takes more than this barrier.", "ωB97M-V": 70.8, "PBE0-D3(BJ)": 65.9, "r²SCAN-D4": 66.2, "ωB97M(2)": 74.3, "CCSD(T)": 73.0}, {"member": "H2O, which leaves OH on the centre and gives H–Cl", "ωB97M-V": 12.8, "PBE0-D3(BJ)": 12.6, "r²SCAN-D4": 7.0, "ωB97M(2)": 15.7, "CCSD(T)": 17.4}, {"member": "H2S, which leaves SH on the centre and gives H–Cl", "note": "In enthalpy the saddle lies below the separate products, so parting those takes more than this barrier.", "ωB97M-V": 65.2, "PBE0-D3(BJ)": 48.8, "r²SCAN-D4": 49.1, "ωB97M(2)": 65.7, "CCSD(T)": 65.7}], "agreement": {"margin": 4.0, "all methods": {"on_each_member's_sign": {"agree": 3, "disagree": 1}, "on_each_pair's_order": {"agree": 6, "disagree": 0}}, "PBE0-D3(BJ) against ωB97M-V": {"on_each_member's_sign": {"agree": 3, "disagree": 0, "too_close_to_tell": 1}, "on_each_pair's_order": {"agree": 6, "disagree": 0}, "mean_difference": -5.47, "mean_absolute_difference_as_percent_of_the_mean_size": 14.5, "mean_absolute_difference_in_changes_between_members_as_percent_of_their_mean_size": 19.5}, "r²SCAN-D4 against ωB97M-V": {"on_each_member's_sign": {"agree": 3, "disagree": 0, "too_close_to_tell": 1}, "on_each_pair's_order": {"agree": 6, "disagree": 0}, "mean_difference": -9.6, "mean_absolute_difference_as_percent_of_the_mean_size": 25.4, "mean_absolute_difference_in_changes_between_members_as_percent_of_their_mean_size": 14.9}, "ωB97M(2) against ωB97M-V": {"on_each_member's_sign": {"agree": 3, "disagree": 0, "too_close_to_tell": 1}, "on_each_pair's_order": {"agree": 6, "disagree": 0}, "mean_difference": 2.7, "mean_absolute_difference_as_percent_of_the_mean_size": 7.1, "mean_absolute_difference_in_changes_between_members_as_percent_of_their_mean_size": 4.0}, "CCSD(T) against ωB97M-V": {"on_each_member's_sign": {"agree": 3, "disagree": 0, "too_close_to_tell": 1}, "on_each_pair's_order": {"agree": 6, "disagree": 0}, "mean_difference": 3.78, "mean_absolute_difference_as_percent_of_the_mean_size": 10.0, "mean_absolute_difference_in_changes_between_members_as_percent_of_their_mean_size": 8.9}}}]}